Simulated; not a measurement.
{"material": "CoSi₂ on InAlAs₂(110)", "family": "semiconductors under one contact", "design": {"semiconductor": "InAlAs2", "face": "(110)", "contact": "CoSi2"}, "name": "CoSi₂ on InAlAs₂(110)", "semiconductor": "InAlAs2", "semiconductor_face": "(110)", "contact": "CoSi2", "contact_structure": "fluorite type", "contact_space_group": "Fm-3m", "spin": "none, so any magnetic order is left out", "terminating_element": null, "segregated_element": null, "method": "Periodic cells of alternating semiconductor and contact, each with two interfaces and its own orientation of the contact, which takes the strain. The learned potential PET-MAD chose each cell's endings and arrangement. Our DFT code then relaxed all but the semiconductor's middle in r²SCAN (PAW, 480 eV). A barrier joins r²SCAN's Fermi level to the bulk's HSE06 band edges through the electrostatic potential in that middle, with spin–orbit coupling in the valence edge. It and the interface energy are means of the cell's two interfaces. The interface energy is against the bulk semiconductor and the strained contact, whose strain energy is the learned potential's, at the chemical potentials given, which are in the middle of any range that is left free, and against the pure element for any added atoms. That with no reservoir has each cell at the potentials that favour it least, of those that the two crystals allow with the difference between the two mixed elements held as given. A relaxation has settled once its forces are under 0.12 eV/Å and the next step promises under 0.03 eV, or once they are under 0.35 eV/Å and two steps have gained under 0.03 eV.", "check_against_measurements": {"summary": "The calculated electron barriers were compared with 84 published values, for cleanly laid metals and a few silicides on 16 semiconductors, and their difference between two semiconductors under one contact was 0.42 eV off (root mean square), or 0.38 eV without two partly finished cases. Diamond, SiC, GaN and ZnO were then set aside, as their barriers had been 0.6 to 1.2 eV off in separate checks of changing the contact, and on the other eleven it was 0.30 eV off, against 0.58 eV for predicting none, with barriers that were 0.16 eV too low on average, and nearly 0.4 eV on ZnS, ZnTe and CdTe. The difference between two contacts on one III–V crystal was worse than predicting none, and so was that between two nitrides or other such compounds on Si or Ge. On Ge, counting a later comparison, six of the seven contacts that were calculated under 0.35 eV measure 0.49 to 0.60. The ordered alloys, InAs, GaSb, AlSb, AlP, BP, BAs, BeTe, CdSe, the polar faces of CdS, compound contacts on any of these but Si and Ge, hole barriers, interface energies and the effect of changing the face are unchecked.", "properties": {"electron barrier": {"bar": "missed, with an error in a change of 0.42 eV, against a bar of 0.40 and 1.50 for predicting no change, once two partly finished cases are counted", "least_change_taken_as_resolved": "0.45 eV"}}, "failed": {"a barrier's change between two contacts on one III–V crystal": "an error in a change of 0.22 eV, against a bar of 0.40 and 0.17 for predicting no change", "a barrier's change between two nitrides or other such compounds on Si or Ge": "an error in a change of 0.36 eV, against a bar of 0.40 and 0.26 for predicting no change"}}, "notes": ["arsenic's chemical potential is against its layers as r²SCAN relaxed them, which lie much further apart than in grey arsenic", "every interface is clean and at 0 K; the search lets the outer 3 to 4 Å of each crystal mix, which for a reactive metal can take up most or all of the contact, as that may be only 11 Å thick", "the search is short and can miss the lowest arrangement, and the barriers have no image lowering or band bending", "the k-mesh is shifted to leave out the zone's centre, so states at a band's very edge aren't sampled; a negative barrier means that the Fermi level lies in the band, and its size is rough", "VASP supplied the band edges' small steps from the k-mesh to the true extrema, and the spin–orbit shift", "the two mixed elements' chemical potentials differ as the energies of formation of InAs and AlAs do, or as nearly as the contact allows", "InAlAs₂ is an ordered crystal, which stands for the alloy with equal parts"], "electron_barrier_eV": 0.46, "hole_barrier_eV": 0.9, "hse06_band_gap_eV": 1.36, "interface_energy_J_per_m2": 1.53, "interface_energy_with_no_reservoir_J_per_m2": 1.6, "values_are": "means over the cells", "cells_without_a_result": 0, "barrier_standard_error_eV": 0.17, "barrier_standard_error_is": "from these cells' scatter", "chemical_potentials_against_the_elements_eV": {"In": -0.37, "Al": -0.85, "As": -0.37, "Co": -0.62, "Si": -0.31}, "cells": [{"contact_face": "(111)", "contact_strains_percent": [6.7, -6.1], "area_angstrom2": 98.1, "formula": "Al28As52Co40In24Si80", "electron_barrier_eV": 0.29, "hole_barrier_eV": 1.07, "interface_energy_J_per_m2": 1.34, "k_mesh": [4, 2, 1], "largest_force_eV_per_angstrom": 0.076, "relaxation_settled": true, "thickest_mixed_layer_angstrom": 0.0, "contact_atoms": 120, "contact_atoms_over_3.6_angstrom_from_the_semiconductors": 82, "structure_from_the_learned_potential": {"lattice_angstrom": [[4.156, 5.901, 0.0], [-12.467, 5.901, 0.0], [-4.667, 1.58, 42.216]], "species": ["Si", "Si", "Si", "Si", "Si", "Si", "Si", "Si", "Si", "Si", "Si", "Si", "Si", "Si", "Si", "Si", "Co", "Co", "Co", "Co", "Co", "Co", "Co", "Co", "Si", "Si", "Si", "Si", "Si", "Si", "Si", "Si", "Al", "Al", "Al", "As", "As", "As", "Al", "As", "As", "As", "In", "In", "As", "In", "As", "In", "Al", "Al", "Al", "Al", "As", "As", "As", "As", "As", "As", "As", "As", "In", "In", "In", "In", "Al", "As", "Al", "As", "Al", "As", "Al", "As", "As", "As", "As", "As", "In", "In", "In", "In", "Al", "As", "Al", "As", "Al", "As", "Al", "As", "As", "As", "As", "As", "In", "In", "In", "In", "Al", "As", "Al", "As", "Al", "As", "Al", "As", "As", "As", "As", "As", "In", "In", "In", "In", "Al", "Al", "Al", "Al", "As", "As", "As", "As", "In", "In", "As", "As", "In", "As", "As", "In", "As", "As", "Al", "Al", "Al", "As", "As", "Al", "Si", "Si", "Si", "Si", "Si", "Si", "Si", "Si", "Co", "Co", "Co", "Co", "Co", "Co", "Co", "Co", "Si", "Si", "Si", "Si", "Si", "Si", "Si", "Si", "Si", "Si", "Si", "Si", "Si", "Si", "Si", "Si", "Co", "Co", "Co", "Co", "Co", "Co", "Co", "Co", "Si", "Si", "Si", "Si", "Si", "Si", "Si", "Si", "Si", "Si", "Si", "Si", "Si", "Si", "Si", "Si", "Co", "Co", "Co", "Co", "Co", "Co", "Co", "Co", "Si", "Si", "Si", "Si", "Si", "Si", "Si", "Si", "Si", "Si", "Si", "Si", "Si", "Si", "Si", "Si", "Co", "Co", "Co", "Co", "Co", "Co", "Co", "Co"], "cartesian_positions_angstrom": [[-4.114, 5.513, -16.187], [-7.756, 6.245, -16.165], [-0.473, 4.8, -16.15], [-11.394, 7.037, -16.113], [-2.568, 1.847, -16.113], [-9.281, 9.942, -16.09], [-2.069, 8.469, -16.087], [-5.688, 9.202, -16.064], [-2.159, 6.188, -14.694], [1.514, 5.483, -14.674], [-5.827, 6.922, -14.678], [-9.413, 7.733, -14.664], [-0.584, 2.626, -14.645], [-7.294, 10.679, -14.611], [-4.24, 3.305, -14.641], [-7.864, 4.014, -14.625], [-4.133, 5.488, -13.874], [-7.812, 6.241, -13.858], [-11.387, 7.118, -13.804], [-0.44, 4.795, -13.782], [-2.571, 1.873, -13.77], [-2.07, 8.432, -13.728], [-5.67, 9.153, -13.701], [-9.223, 9.969, -13.66], [3.28, 6.358, -13.32], [-0.378, 7.025, -13.295], [-4.032, 7.659, -13.221], [1.223, 3.389, -13.148], [-2.436, 4.078, -13.128], [-6.08, 4.752, -13.113], [-7.672, 8.424, -13.102], [-9.712, 5.526, -13.094], [-3.754, 5.643, -11.538], [-7.351, 6.144, -11.517], [-0.128, 5.268, -11.479], [-11.094, 6.571, -11.496], [1.788, 6.974, -11.47], [-5.764, 8.128, -11.468], [-8.801, 10.75, -11.398], [-1.974, 7.493, -11.456], [-8.114, 4.955, -9.399], [-4.068, 4.635, -9.339], [-10.56, 8.385, -9.473], [-2.162, 2.82, -9.447], [-0.027, 4.311, -9.277], [-2.05, 9.053, -9.334], [-8.551, 10.098, -9.114], [-6.063, 9.29, -9.175], [-0.031, 5.85, -7.282], [-8.435, 11.733, -7.244], [-4.097, 5.961, -7.24], [-8.227, 6.022, -7.206], [-2.039, 7.304, -7.341], [-2.146, 1.314, -7.298], [-6.126, 7.367, -7.326], [-10.466, 7.097, -7.224], [-8.311, 4.554, -5.194], [-4.156, 4.554, -5.194], [-8.311, 10.455, -5.194], [0.0, 4.554, -5.194], [-6.233, 8.852, -5.194], [-6.233, 2.951, -5.194], [2.078, 2.951, -5.194], [-2.078, 2.951, -5.194], [-8.311, 5.901, -3.117], [-6.233, 7.249, -3.117], [-4.156, 5.901, -3.117], [-2.078, 7.249, -3.117], [4.156, 5.901, -3.117], [-10.389, 7.249, -3.117], [0.0, 5.901, -3.117], [-2.078, 1.348, -3.117], [-8.311, 4.554, -1.039], [-4.156, 4.554, -1.039], [-8.311, 10.455, -1.039], [0.0, 4.554, -1.039], [-6.233, 8.852, -1.039], [-6.233, 2.951, -1.039], [2.078, 2.951, -1.039], [-2.078, 2.951, -1.039], [-8.311, 5.901, 1.039], [-6.233, 7.249, 1.039], [-4.156, 5.901, 1.039], [-2.078, 7.249, 1.039], [4.156, 5.901, 1.039], [-10.389, 7.249, 1.039], [0.0, 5.901, 1.039], [-2.078, 1.348, 1.039], [-8.311, 4.554, 3.117], [-4.156, 4.554, 3.117], [-8.311, 10.455, 3.117], [0.0, 4.554, 3.117], [-6.233, 8.852, 3.117], [-6.233, 2.951, 3.117], [2.078, 2.951, 3.117], [-2.078, 2.951, 3.117], [-8.311, 5.901, 5.194], [-6.233, 7.249, 5.194], [-4.156, 5.901, 5.194], [-2.078, 7.249, 5.194], [4.156, 5.901, 5.194], [-10.389, 7.249, 5.194], [0.0, 5.901, 5.194], [-2.078, 1.348, 5.194], [-4.18, 4.515, 7.258], [0.015, 4.566, 7.269], [-8.324, 4.547, 7.28], [-8.294, 10.481, 7.297], [-2.064, 2.972, 7.236], [-10.367, 8.871, 7.252], [-6.246, 8.848, 7.268], [-2.112, 8.822, 7.294], [0.007, 5.961, 9.305], [-4.208, 5.821, 9.337], [-8.278, 11.86, 9.358], [-8.324, 5.873, 9.358], [-2.055, 1.386, 9.321], [-6.248, 7.199, 9.347], [-2.145, 7.186, 9.376], [-10.352, 7.292, 9.372], [-10.331, 9.101, 11.267], [-2.018, 3.127, 11.291], [-4.282, 4.415, 11.394], [0.025, 4.698, 11.405], [-6.216, 8.839, 11.362], [-8.163, 10.528, 11.454], [-8.301, 4.508, 11.442], [-2.171, 8.664, 11.547], [-1.89, 1.276, 13.09], [-10.255, 7.617, 13.483], [-8.442, 5.79, 13.528], [-8.115, 11.861, 13.553], [0.178, 5.926, 13.588], [-2.283, 6.823, 13.57], [-6.289, 7.252, 13.567], [-4.531, 5.401, 13.61], [0.606, 4.125, 15.32], [-0.891, 7.86, 15.359], [-8.23, 9.333, 15.376], [-1.493, 1.268, 15.406], [-4.573, 8.598, 15.39], [-6.602, 5.547, 15.403], [-2.863, 4.779, 15.449], [-10.306, 6.231, 15.44], [-10.186, 8.491, 15.816], [-4.905, 4.178, 15.858], [-8.586, 4.865, 15.867], [-6.562, 7.837, 15.905], [-2.915, 7.14, 15.939], [-8.116, 11.464, 15.954], [0.707, 6.36, 16.077], [-1.285, 3.423, 16.179], [2.386, 4.841, 16.781], [-2.706, 9.304, 16.789], [0.359, 1.911, 16.824], [-6.391, 9.999, 16.813], [-8.493, 7.094, 16.798], [-3.266, 2.658, 16.858], [-4.838, 6.389, 16.83], [-1.234, 5.682, 16.906], [-10.132, 8.544, 18.228], [-4.916, 4.137, 18.259], [-8.571, 4.872, 18.254], [-6.513, 7.822, 18.276], [-8.088, 11.519, 18.302], [-2.885, 7.121, 18.305], [0.765, 6.331, 18.36], [-1.329, 3.427, 18.407], [0.359, 1.951, 19.098], [2.41, 4.831, 19.064], [-1.245, 5.675, 19.155], [-4.858, 6.343, 19.076], [-8.501, 7.087, 19.052], [-3.309, 2.651, 19.119], [-2.752, 9.34, 19.062], [-6.393, 10.042, 19.073], [-8.389, 9.303, 19.876], [-10.482, 6.36, 19.904], [-1.623, 1.181, 19.899], [-1.146, 7.873, 19.94], [-4.739, 8.575, 19.879], [0.416, 4.189, 19.94], [-3.21, 4.875, 19.924], [-6.855, 5.644, 19.904], [0.308, 1.943, 21.404], [2.411, 4.852, 21.372], [-1.265, 5.642, 21.441], [-4.884, 6.343, 21.388], [-8.525, 7.09, 21.371], [-3.314, 2.649, 21.409], [-2.797, 9.319, 21.378], [-6.428, 10.033, 21.374], [0.41, 4.179, 22.21], [-1.67, 1.166, 22.188], [-1.154, 7.867, 22.225], [-4.77, 8.56, 22.172], [-8.415, 9.299, 22.17], [-3.242, 4.863, 22.208], [-6.885, 5.63, 22.192], [-10.51, 6.36, 22.196], [-8.336, 11.514, 23.001], [-10.409, 8.591, 22.99], [-1.568, 3.408, 22.992], [-5.24, 4.18, 23.016], [-8.866, 4.885, 22.997], [0.486, 6.393, 23.032], [-3.127, 7.088, 22.998], [-6.766, 7.844, 22.976], [0.383, 4.156, 24.497], [-1.696, 1.182, 24.48], [-1.169, 7.844, 24.507], [-4.787, 8.541, 24.461], [-8.438, 9.284, 24.461], [-3.256, 4.872, 24.498], [-6.925, 5.621, 24.489], [-10.558, 6.348, 24.486], [0.488, 6.374, 25.342], [-1.602, 3.417, 25.288], [-5.263, 4.17, 25.307], [-8.91, 4.849, 25.3], [-8.379, 11.484, 25.311], [-3.138, 7.082, 25.306], [-6.784, 7.844, 25.276], [-10.435, 8.585, 25.282]]}, "structure_relaxed_in_r2scan": {"lattice_angstrom": [[4.156, 5.901, 0.0], [-12.467, 5.901, 0.0], [-4.73, 1.589, 42.207]], "species": ["Si", "Si", "Si", "Si", "Si", "Si", "Si", "Si", "Si", "Si", "Si", "Si", "Si", "Si", "Si", "Si", "Co", "Co", "Co", "Co", "Co", "Co", "Co", "Co", "Si", "Si", "Si", "Si", "Si", "Si", "Si", "Si", "Al", "Al", "Al", "As", "As", "As", "Al", "As", "As", "As", "In", "In", "As", "In", "As", "In", "Al", "Al", "Al", "Al", "As", "As", "As", "As", "As", "As", "As", "As", "In", "In", "In", "In", "Al", "As", "Al", "As", "Al", "As", "Al", "As", "As", "As", "As", "As", "In", "In", "In", "In", "Al", "As", "Al", "As", "Al", "As", "Al", "As", "As", "As", "As", "As", "In", "In", "In", "In", "Al", "As", "Al", "As", "Al", "As", "Al", "As", "As", "As", "As", "As", "In", "In", "In", "In", "Al", "Al", "Al", "Al", "As", "As", "As", "As", "In", "In", "As", "As", "In", "As", "As", "In", "As", "As", "Al", "Al", "Al", "As", "As", "Al", "Si", "Si", "Si", "Si", "Si", "Si", "Si", "Si", "Co", "Co", "Co", "Co", "Co", "Co", "Co", "Co", "Si", "Si", "Si", "Si", "Si", "Si", "Si", "Si", "Si", "Si", "Si", "Si", "Si", "Si", "Si", "Si", "Co", "Co", "Co", "Co", "Co", "Co", "Co", "Co", "Si", "Si", "Si", "Si", "Si", "Si", "Si", "Si", "Si", "Si", "Si", "Si", "Si", "Si", "Si", "Si", "Co", "Co", "Co", "Co", "Co", "Co", "Co", "Co", "Si", "Si", "Si", "Si", "Si", "Si", "Si", "Si", "Si", "Si", "Si", "Si", "Si", "Si", "Si", "Si", "Co", "Co", "Co", "Co", "Co", "Co", "Co", "Co"], "cartesian_positions_angstrom": [[-4.094, 5.502, -16.192], [-7.726, 6.236, -16.164], [-0.446, 4.787, -16.156], [-11.354, 7.026, -16.11], [-2.532, 1.846, -16.123], [-9.254, 9.943, -16.076], [-2.024, 8.453, -16.106], [-5.65, 9.184, -16.057], [-2.156, 6.192, -14.698], [1.527, 5.501, -14.669], [-5.819, 6.934, -14.683], [-9.393, 7.753, -14.661], [-0.561, 2.636, -14.658], [-7.278, 10.695, -14.603], [-4.212, 3.31, -14.653], [-7.84, 4.018, -14.629], [-4.139, 5.488, -13.885], [-7.804, 6.249, -13.866], [-11.368, 7.138, -13.795], [-0.435, 4.795, -13.794], [-2.553, 1.879, -13.774], [-2.057, 8.432, -13.748], [-5.656, 9.156, -13.695], [-9.213, 9.975, -13.633], [3.299, 6.366, -13.329], [-0.367, 7.022, -13.316], [-4.021, 7.647, -13.221], [1.22, 3.409, -13.144], [-2.435, 4.086, -13.113], [-6.077, 4.748, -13.109], [-7.665, 8.428, -13.096], [-9.7, 5.523, -13.098], [-3.796, 5.596, -11.554], [-7.402, 6.103, -11.532], [-0.174, 5.275, -11.491], [-11.084, 6.584, -11.491], [1.783, 6.97, -11.461], [-5.811, 8.085, -11.462], [-8.808, 10.769, -11.394], [-2.008, 7.469, -11.456], [-8.142, 4.942, -9.388], [-4.09, 4.632, -9.314], [-10.582, 8.385, -9.49], [-2.179, 2.827, -9.457], [-0.046, 4.318, -9.268], [-2.067, 9.046, -9.348], [-8.582, 10.104, -9.092], [-6.105, 9.293, -9.202], [-0.04, 5.853, -7.293], [-8.448, 11.742, -7.251], [-4.112, 5.969, -7.244], [-8.235, 6.027, -7.213], [-2.05, 7.312, -7.335], [-2.155, 1.329, -7.292], [-6.143, 7.384, -7.33], [-10.474, 7.112, -7.217], [-8.311, 4.554, -5.194], [-4.156, 4.554, -5.194], [-8.311, 10.455, -5.194], [0.0, 4.554, -5.194], [-6.233, 8.852, -5.194], [-6.233, 2.951, -5.194], [2.078, 2.951, -5.194], [-2.078, 2.951, -5.194], [-8.311, 5.901, -3.117], [-6.233, 7.249, -3.117], [-4.156, 5.901, -3.117], [-2.078, 7.249, -3.117], [4.156, 5.901, -3.117], [-10.389, 7.249, -3.117], [0.0, 5.901, -3.117], [-2.078, 1.348, -3.117], [-8.311, 4.554, -1.039], [-4.156, 4.554, -1.039], [-8.311, 10.455, -1.039], [0.0, 4.554, -1.039], [-6.233, 8.852, -1.039], [-6.233, 2.951, -1.039], [2.078, 2.951, -1.039], [-2.078, 2.951, -1.039], [-8.311, 5.901, 1.039], [-6.233, 7.249, 1.039], [-4.156, 5.901, 1.039], [-2.078, 7.249, 1.039], [4.156, 5.901, 1.039], [-10.389, 7.249, 1.039], [0.0, 5.901, 1.039], [-2.078, 1.348, 1.039], [-8.311, 4.554, 3.117], [-4.156, 4.554, 3.117], [-8.311, 10.455, 3.117], [0.0, 4.554, 3.117], [-6.233, 8.852, 3.117], [-6.233, 2.951, 3.117], [2.078, 2.951, 3.117], [-2.078, 2.951, 3.117], [-8.311, 5.901, 5.194], [-6.233, 7.249, 5.194], [-4.156, 5.901, 5.194], [-2.078, 7.249, 5.194], [4.156, 5.901, 5.194], [-10.389, 7.249, 5.194], [0.0, 5.901, 5.194], [-2.078, 1.348, 5.194], [-4.176, 4.513, 7.249], [0.014, 4.563, 7.261], [-8.324, 4.544, 7.275], [-8.294, 10.479, 7.288], [-2.063, 2.96, 7.256], [-10.368, 8.864, 7.268], [-6.245, 8.839, 7.285], [-2.109, 8.817, 7.308], [0.006, 5.951, 9.314], [-4.205, 5.81, 9.344], [-8.28, 11.862, 9.358], [-8.324, 5.861, 9.372], [-2.061, 1.39, 9.336], [-6.246, 7.19, 9.341], [-2.142, 7.183, 9.376], [-10.35, 7.293, 9.375], [-10.328, 9.082, 11.299], [-2.028, 3.097, 11.35], [-4.285, 4.409, 11.384], [0.017, 4.677, 11.398], [-6.23, 8.819, 11.371], [-8.173, 10.529, 11.436], [-8.308, 4.489, 11.441], [-2.166, 8.654, 11.563], [-1.927, 1.239, 13.138], [-10.277, 7.577, 13.468], [-8.458, 5.763, 13.55], [-8.115, 11.843, 13.576], [0.148, 5.896, 13.596], [-2.29, 6.812, 13.568], [-6.307, 7.226, 13.546], [-4.528, 5.402, 13.623], [0.639, 4.127, 15.334], [-0.872, 7.864, 15.377], [-8.205, 9.362, 15.385], [-1.467, 1.277, 15.454], [-4.547, 8.599, 15.398], [-6.587, 5.576, 15.414], [-2.832, 4.796, 15.442], [-10.276, 6.244, 15.476], [-10.148, 8.5, 15.822], [-4.89, 4.197, 15.825], [-8.562, 4.867, 15.862], [-6.544, 7.863, 15.898], [-2.892, 7.143, 15.941], [-8.093, 11.488, 15.966], [0.734, 6.357, 16.057], [-1.259, 3.443, 16.157], [2.402, 4.85, 16.79], [-2.686, 9.307, 16.792], [0.378, 1.919, 16.832], [-6.375, 10.007, 16.821], [-8.464, 7.089, 16.81], [-3.238, 2.652, 16.858], [-4.816, 6.397, 16.831], [-1.213, 5.69, 16.908], [-10.136, 8.565, 18.24], [-4.916, 4.158, 18.258], [-8.568, 4.88, 18.262], [-6.506, 7.834, 18.284], [-8.078, 11.518, 18.307], [-2.869, 7.117, 18.31], [0.766, 6.355, 18.358], [-1.318, 3.427, 18.396], [0.369, 1.928, 19.097], [2.425, 4.846, 19.072], [-1.222, 5.648, 19.15], [-4.848, 6.353, 19.072], [-8.491, 7.088, 19.051], [-3.299, 2.668, 19.115], [-2.744, 9.324, 19.058], [-6.381, 10.033, 19.076], [-8.378, 9.284, 19.872], [-10.462, 6.333, 19.895], [-1.618, 1.171, 19.898], [-1.124, 7.838, 19.935], [-4.726, 8.552, 19.882], [0.445, 4.147, 19.928], [-3.202, 4.873, 19.916], [-6.836, 5.618, 19.889], [0.298, 1.963, 21.393], [2.382, 4.897, 21.381], [-1.265, 5.653, 21.434], [-4.897, 6.37, 21.383], [-8.538, 7.115, 21.362], [-3.336, 2.69, 21.411], [-2.809, 9.328, 21.374], [-6.446, 10.054, 21.375], [0.402, 4.158, 22.21], [-1.677, 1.195, 22.191], [-1.157, 7.846, 22.222], [-4.786, 8.564, 22.175], [-8.431, 9.304, 22.167], [-3.246, 4.885, 22.201], [-6.895, 5.627, 22.177], [-10.521, 6.357, 22.189], [-8.346, 11.494, 22.996], [-10.414, 8.558, 22.98], [-1.583, 3.405, 22.997], [-5.232, 4.153, 22.995], [-8.867, 4.861, 22.984], [0.497, 6.354, 23.03], [-3.138, 7.084, 22.997], [-6.776, 7.821, 22.961], [0.353, 4.191, 24.496], [-1.731, 1.224, 24.481], [-1.195, 7.866, 24.502], [-4.836, 8.574, 24.472], [-8.482, 9.317, 24.467], [-3.284, 4.911, 24.494], [-6.945, 5.635, 24.472], [-10.59, 6.371, 24.48], [0.458, 6.386, 25.349], [-1.634, 3.447, 25.292], [-5.284, 4.175, 25.289], [-8.933, 4.872, 25.28], [-8.41, 11.503, 25.3], [-3.173, 7.108, 25.302], [-6.833, 7.841, 25.258], [-10.479, 8.595, 25.272]]}}, {"contact_face": "(110)", "contact_strains_percent": [-3.8, -4.2], "area_angstrom2": 73.6, "formula": "Al18As36Co29In19Si55", "electron_barrier_eV": 0.63, "hole_barrier_eV": 0.73, "interface_energy_J_per_m2": 1.73, "rough_electron_barriers_at_the_semiconductors_upper_and_lower_faces_from_the_field_in_its_middle_eV": [0.77, 0.5], "k_mesh": [4, 4, 1], "largest_force_eV_per_angstrom": 0.081, "relaxation_settled": true, "thickest_mixed_layer_angstrom": 0.0, "contact_atoms": 84, "contact_atoms_over_3.6_angstrom_from_the_semiconductors": 57, "structure_from_the_learned_potential": {"lattice_angstrom": [[4.156, 5.901, 0.0], [-8.311, 5.901, 0.0], [-1.267, -2.061, 38.965]], "species": ["Co", "Co", "Si", "Co", "Si", "Si", "Si", "Si", "Si", "Co", "Si", "Si", "Si", "Si", "Si", "Si", "Si", "Si", "Si", "Co", "Co", "Co", "Co", "As", "Al", "Al", "In", "Al", "As", "As", "As", "As", "As", "In", "In", "In", "Al", "Al", "Al", "As", "As", "As", "As", "As", "As", "In", "In", "In", "Al", "As", "Al", "As", "Al", "As", "As", "As", "As", "In", "In", "In", "Al", "As", "Al", "As", "Al", "As", "As", "As", "As", "In", "In", "In", "Al", "As", "Al", "As", "Al", "As", "As", "As", "As", "In", "In", "In", "Al", "Al", "As", "As", "Al", "As", "As", "In", "In", "As", "As", "In", "Si", "Co", "Co", "Si", "Co", "Co", "Si", "Si", "Si", "Si", "Si", "Si", "Co", "Si", "Si", "Si", "Si", "Si", "Si", "Co", "Co", "Si", "Co", "Si", "Co", "Co", "Co", "Co", "Co", "Si", "Si", "Si", "Si", "Si", "Si", "Si", "Si", "Co", "Co", "Co", "Co", "Si", "Si", "Si", "Si", "Si", "Si", "Si", "Si", "Co", "Co", "Co", "Co", "Si", "Si", "Si", "Si", "Si", "Si", "Si", "Si"], "cartesian_positions_angstrom": [[-4.77, 4.248, -15.535], [1.468, 4.275, -15.468], [-2.671, 4.993, -15.502], [-2.71, 7.234, -15.519], [-2.727, 9.473, -15.485], [-4.811, 6.477, -15.497], [-0.581, 7.921, -15.492], [-0.652, 3.597, -15.441], [-4.73, 10.873, -15.428], [-0.602, 1.353, -15.377], [1.441, 6.518, -15.43], [-6.758, 7.953, -15.434], [-1.63, 6.45, -13.714], [-7.788, 6.452, -13.669], [-3.743, 3.52, -13.692], [0.465, 4.991, -13.565], [-1.632, 2.082, -13.5], [-5.738, 4.939, -13.578], [-5.863, 9.505, -13.488], [-3.723, 10.18, -13.431], [-1.705, 4.317, -13.411], [-5.716, 7.198, -13.44], [0.4, 7.218, -13.416], [-3.572, 7.9, -13.395], [-3.593, 5.424, -11.983], [-0.334, 3.535, -11.632], [-1.281, 8.319, -11.738], [-4.462, 11.372, -11.44], [-7.016, 7.568, -11.466], [1.754, 6.87, -11.468], [-4.025, 4.791, -9.509], [-0.053, 4.487, -9.36], [-4.201, 10.392, -9.218], [-2.209, 2.845, -9.399], [-1.984, 9.053, -9.244], [-6.276, 8.815, -9.19], [-0.041, 5.858, -7.288], [-4.081, 5.935, -7.294], [-4.2, 11.811, -7.224], [2.016, 7.218, -7.28], [-2.026, 7.308, -7.298], [-6.224, 7.156, -7.218], [-4.156, 4.554, -5.194], [-4.156, 10.455, -5.194], [0.0, 4.554, -5.194], [-2.078, 8.852, -5.194], [2.078, 2.951, -5.194], [-2.078, 2.951, -5.194], [-4.156, 5.901, -3.117], [-2.078, 7.249, -3.117], [4.156, 5.901, -3.117], [-6.233, 7.249, -3.117], [0.0, 5.901, -3.117], [2.078, 7.249, -3.117], [-4.156, 4.554, -1.039], [-4.156, 10.455, -1.039], [0.0, 4.554, -1.039], [-2.078, 8.852, -1.039], [2.078, 2.951, -1.039], [-2.078, 2.951, -1.039], [-4.156, 5.901, 1.039], [-2.078, 7.249, 1.039], [4.156, 5.901, 1.039], [-6.233, 7.249, 1.039], [0.0, 5.901, 1.039], [2.078, 7.249, 1.039], [-4.156, 4.554, 3.117], [-4.156, 10.455, 3.117], [0.0, 4.554, 3.117], [-2.078, 8.852, 3.117], [-6.233, 8.852, 3.117], [-2.078, 2.951, 3.117], [-4.156, 5.901, 5.194], [-2.078, 7.249, 5.194], [4.156, 5.901, 5.194], [-6.233, 7.249, 5.194], [0.0, 5.901, 5.194], [2.078, 7.249, 5.194], [-4.176, 4.564, 7.28], [-0.015, 4.52, 7.262], [-4.119, 10.484, 7.287], [-6.208, 8.886, 7.269], [-2.077, 8.85, 7.264], [-2.107, 2.951, 7.267], [-4.215, 5.953, 9.328], [-4.073, 11.9, 9.333], [-2.074, 7.149, 9.28], [2.043, 7.12, 9.251], [-0.028, 5.773, 9.393], [-6.2, 7.396, 9.428], [-4.207, 4.516, 11.332], [-2.105, 8.747, 11.298], [-2.119, 2.648, 11.396], [-3.959, 10.651, 11.454], [-0.122, 4.468, 11.507], [-6.149, 8.97, 11.597], [-5.012, 5.786, 13.368], [-3.021, 11.098, 13.691], [-0.798, 5.16, 13.748], [-0.776, 7.435, 13.777], [1.312, 8.074, 13.827], [-5.008, 8.028, 13.881], [1.331, 5.86, 13.866], [-7.145, 7.417, 13.878], [-5.092, 10.289, 13.931], [-2.915, 4.374, 13.739], [-0.762, 2.899, 13.953], [-2.943, 8.915, 13.933], [-2.907, 6.663, 13.908], [-3.921, 11.78, 15.707], [0.171, 4.454, 15.73], [-1.915, 10.371, 15.674], [-6.004, 8.795, 15.79], [0.24, 8.835, 15.714], [2.24, 7.383, 15.78], [-3.975, 5.191, 15.599], [-1.879, 8.11, 15.755], [-1.794, 5.858, 15.78], [2.281, 5.138, 15.876], [-4.009, 7.417, 15.866], [0.206, 2.211, 15.886], [-4.996, 8.111, 17.744], [-0.848, 5.152, 17.687], [-2.919, 11.06, 17.644], [1.222, 8.136, 17.69], [-7.101, 7.388, 17.766], [-2.975, 4.458, 17.607], [-5.026, 10.342, 17.771], [-0.872, 7.399, 17.685], [1.264, 5.893, 17.752], [-2.875, 8.837, 17.685], [-0.817, 2.926, 17.753], [-4.969, 5.868, 17.628], [-3.961, 5.17, 19.564], [0.193, 2.208, 19.665], [-1.882, 8.114, 19.601], [2.269, 5.176, 19.684], [-1.917, 10.351, 19.612], [2.234, 7.409, 19.635], [-3.992, 7.402, 19.655], [0.163, 4.444, 19.64], [-6.01, 8.842, 19.659], [-1.844, 5.878, 19.626], [-3.922, 11.777, 19.619], [0.23, 8.838, 19.63], [1.238, 8.125, 21.578], [-2.929, 11.065, 21.565], [-0.832, 5.154, 21.587], [-5.009, 8.132, 21.583], [-0.87, 7.391, 21.509], [-5.037, 10.362, 21.61], [-2.956, 4.457, 21.512], [-7.108, 7.396, 21.572], [-4.973, 5.892, 21.514], [-0.806, 2.927, 21.573], [-2.89, 8.831, 21.523], [1.274, 5.892, 21.605]]}, "structure_relaxed_in_r2scan": {"lattice_angstrom": [[4.156, 5.901, 0.0], [-8.311, 5.901, 0.0], [-1.272, -2.066, 38.97]], "species": ["Co", "Co", "Si", "Co", "Si", "Si", "Si", "Si", "Si", "Co", "Si", "Si", "Si", "Si", "Si", "Si", "Si", "Si", "Si", "Co", "Co", "Co", "Co", "As", "Al", "Al", "In", "Al", "As", "As", "As", "As", "As", "In", "In", "In", "Al", "Al", "Al", "As", "As", "As", "As", "As", "As", "In", "In", "In", "Al", "As", "Al", "As", "Al", "As", "As", "As", "As", "In", "In", "In", "Al", "As", "Al", "As", "Al", "As", "As", "As", "As", "In", "In", "In", "Al", "As", "Al", "As", "Al", "As", "As", "As", "As", "In", "In", "In", "Al", "Al", "As", "As", "Al", "As", "As", "In", "In", "As", "As", "In", "Si", "Co", "Co", "Si", "Co", "Co", "Si", "Si", "Si", "Si", "Si", "Si", "Co", "Si", "Si", "Si", "Si", "Si", "Si", "Co", "Co", "Si", "Co", "Si", "Co", "Co", "Co", "Co", "Co", "Si", "Si", "Si", "Si", "Si", "Si", "Si", "Si", "Co", "Co", "Co", "Co", "Si", "Si", "Si", "Si", "Si", "Si", "Si", "Si", "Co", "Co", "Co", "Co", "Si", "Si", "Si", "Si", "Si", "Si", "Si", "Si"], "cartesian_positions_angstrom": [[-4.769, 4.252, -15.515], [1.462, 4.27, -15.44], [-2.666, 4.995, -15.511], [-2.695, 7.243, -15.52], [-2.733, 9.485, -15.51], [-4.803, 6.486, -15.507], [-0.56, 7.924, -15.5], [-0.659, 3.597, -15.44], [-4.735, 10.875, -15.447], [-0.587, 1.352, -15.356], [1.446, 6.52, -15.422], [-6.743, 7.949, -15.429], [-1.632, 6.463, -13.724], [-7.765, 6.457, -13.662], [-3.743, 3.527, -13.683], [0.46, 4.998, -13.569], [-1.63, 2.096, -13.494], [-5.742, 4.936, -13.572], [-5.853, 9.49, -13.482], [-3.73, 10.191, -13.427], [-1.715, 4.334, -13.396], [-5.676, 7.185, -13.434], [0.4, 7.226, -13.416], [-3.562, 7.933, -13.43], [-3.657, 5.472, -12.005], [-0.304, 3.552, -11.651], [-1.283, 8.27, -11.735], [-4.487, 11.358, -11.456], [-6.991, 7.583, -11.473], [1.76, 6.891, -11.468], [-4.052, 4.802, -9.506], [-0.055, 4.487, -9.347], [-4.205, 10.386, -9.23], [-2.217, 2.867, -9.401], [-1.992, 9.026, -9.262], [-6.282, 8.805, -9.184], [-0.046, 5.869, -7.285], [-4.08, 5.937, -7.298], [-4.207, 11.805, -7.243], [2.016, 7.226, -7.282], [-2.034, 7.312, -7.28], [-6.231, 7.152, -7.205], [-4.156, 4.554, -5.194], [-4.156, 10.455, -5.194], [0.0, 4.554, -5.194], [-2.078, 8.852, -5.194], [2.078, 2.951, -5.194], [-2.078, 2.951, -5.194], [-4.156, 5.901, -3.117], [-2.078, 7.249, -3.117], [4.156, 5.901, -3.117], [-6.233, 7.249, -3.117], [0.0, 5.901, -3.117], [2.078, 7.249, -3.117], [-4.156, 4.554, -1.039], [-4.156, 10.455, -1.039], [0.0, 4.554, -1.039], [-2.078, 8.852, -1.039], [2.078, 2.951, -1.039], [-2.078, 2.951, -1.039], [-4.156, 5.901, 1.039], [-2.078, 7.249, 1.039], [4.156, 5.901, 1.039], [-6.233, 7.249, 1.039], [0.0, 5.901, 1.039], [2.078, 7.249, 1.039], [-4.156, 4.554, 3.117], [-4.156, 10.455, 3.117], [0.0, 4.554, 3.117], [-2.078, 8.852, 3.117], [-6.233, 8.852, 3.117], [-2.078, 2.951, 3.117], [-4.156, 5.901, 5.194], [-2.078, 7.249, 5.194], [4.156, 5.901, 5.194], [-6.233, 7.249, 5.194], [0.0, 5.901, 5.194], [2.078, 7.249, 5.194], [-4.178, 4.552, 7.264], [-0.016, 4.513, 7.241], [-4.129, 10.489, 7.282], [-6.21, 8.881, 7.272], [-2.089, 8.851, 7.271], [-2.106, 2.941, 7.282], [-4.23, 5.949, 9.302], [-4.077, 11.898, 9.331], [-2.09, 7.139, 9.263], [2.03, 7.12, 9.264], [-0.043, 5.776, 9.36], [-6.21, 7.399, 9.422], [-4.233, 4.5, 11.294], [-2.119, 8.694, 11.324], [-2.13, 2.653, 11.413], [-3.949, 10.615, 11.41], [-0.138, 4.487, 11.46], [-6.165, 8.997, 11.582], [-4.976, 5.732, 13.346], [-3.014, 11.1, 13.718], [-0.786, 5.168, 13.718], [-0.774, 7.46, 13.798], [1.324, 8.069, 13.85], [-5.028, 8.0, 13.85], [1.34, 5.85, 13.907], [-7.18, 7.425, 13.894], [-5.081, 10.287, 13.948], [-2.896, 4.376, 13.744], [-0.759, 2.907, 13.986], [-2.953, 8.918, 13.958], [-2.901, 6.689, 13.866], [-3.914, 11.794, 15.744], [0.164, 4.474, 15.748], [-1.926, 10.373, 15.7], [-5.989, 8.797, 15.802], [0.24, 8.826, 15.754], [2.252, 7.377, 15.816], [-3.98, 5.18, 15.549], [-1.885, 8.104, 15.746], [-1.8, 5.864, 15.768], [2.291, 5.128, 15.869], [-4.005, 7.398, 15.864], [0.216, 2.236, 15.898], [-4.989, 8.103, 17.744], [-0.853, 5.158, 17.693], [-2.909, 11.059, 17.668], [1.219, 8.137, 17.714], [-7.094, 7.38, 17.775], [-2.974, 4.46, 17.611], [-5.015, 10.334, 17.779], [-0.875, 7.396, 17.69], [1.256, 5.896, 17.761], [-2.873, 8.842, 17.695], [-0.825, 2.932, 17.774], [-4.965, 5.862, 17.639], [-3.954, 5.168, 19.559], [0.198, 2.209, 19.662], [-1.874, 8.113, 19.597], [2.276, 5.173, 19.681], [-1.916, 10.349, 19.627], [2.232, 7.404, 19.65], [-3.994, 7.404, 19.658], [0.164, 4.451, 19.647], [-6.001, 8.838, 19.66], [-1.832, 5.873, 19.645], [-3.915, 11.774, 19.632], [0.235, 8.838, 19.648], [1.237, 8.121, 21.583], [-2.922, 11.065, 21.575], [-0.818, 5.152, 21.597], [-5.007, 8.132, 21.571], [-0.874, 7.389, 21.522], [-5.036, 10.364, 21.619], [-2.951, 4.457, 21.519], [-7.11, 7.395, 21.587], [-4.966, 5.89, 21.522], [-0.805, 2.926, 21.584], [-2.885, 8.831, 21.534], [1.284, 5.887, 21.613]]}}], "notes_on_the_results": {"notes": ["the search could add or remove atoms at the chemical potentials given, as if from a reservoir, and the interface energy includes what that gained; had the two crystals been their only source, with pure elements left over or the alloy's proportions shifted, the same cells would give 1.60 J/m², or less if those elements reacted in turn"]}, "run_times": ["structure search with the learned potential PET-MAD, 2 runs (157 to 224 atoms): 953 to 1,166 s each on 16 vCPUs (AMD EPYC).", "r²SCAN relaxation in our DFT code, 2 runs (157 to 224 atoms): 150 to 372 s each on 16 vCPUs (AMD EPYC, Intel Xeon).", "r²SCAN single point in our DFT code (224 atoms): 779 s on 60 vCPUs (Intel Xeon).", "r²SCAN single point in our DFT code (157 atoms): 254 s on 16 vCPUs (AMD EPYC)."]}